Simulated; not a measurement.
{"formula": "Ti2NbMn2", "space_group": "Cmcm", "property": "plasma frequency and Fermi velocity", "method": {"name": "r²SCAN", "program": "The DFT code and BoltzTraP2 26.3.1", "known_error": "In our tests on 28 metals, its plasma frequencies missed the measured ones by 13% in the median and were mostly too high, most of all in the magnets Fe and FeSn, at 1.7 and 2.6 times the measured."}, "notes": ["BoltzTraP2 interpolated the bands from 654 irreducible k-points. The sums over the Fermi surface are at 300 K, without spin–orbit coupling. The plasma frequency is Drude's, unscreened. All electrons are taken to have one mean free path λ, which isn't calculated. Correlations that make electrons heavier are left out.", "These are the figures of the magnetic order that is given, and can change much with that order.", "The remaining notes are on the crystal's structure and ground state.", "r²SCAN can give a metal moments that are too large, or that the real one lacks, and can choose the wrong order."], "caution": "The crystal's structure or ground state is in some doubt; see the notes after the results.", "structure": {"cell": {"a": 3.028, "b": 21.427, "c": 4.396}, "sites": [["Ti", "4c", 0, 0.047, 0.25], ["Ti", "4c", 0, 0.2373, 0.25], ["Nb", "4c", 0, 0.8573, 0.25], ["Mn", "4c", 0, 0.4518, 0.25], ["Mn", "4c", 0, 0.6456, 0.25]], "relaxed_in": "r²SCAN", "starting_structure": "a calculated one from the Alexandria database"}, "values": {"plasma_frequency_eV": 3.99, "rms_fermi_velocity_1e5_m_per_s": 4.05, "resistivity_times_mean_free_path_1e-16_ohm_m2": 13.4, "lowest_plasma_frequency_eV": 2.66, "highest_plasma_frequency_eV": 4.69, "resistivity_times_mean_free_path_along_best_axis_1e-16_ohm_m2": 9.09, "resistivity_times_mean_free_path_along_worst_axis_1e-16_ohm_m2": 30.0, "spin_polarisation_of_current_percent": -6}, "ground_state": {"method": "r²SCAN", "program": "dft", "energy_above_hull_meV_per_atom": 60, "magnetic_order": "ferromagnetic", "kind_of_order_is_decided_in_this_method": false}, "notes_on_the_results": {"notes": ["The plasma frequency is 4.69 eV along a, 4.33 along c and 2.66 along b, with a root mean square of 3.99.", "The resistivity times λ is 9.09 × 10⁻¹⁶ Ω m² along a, 12.4 along c and 30.0 along b, with a harmonic mean of 13.4.", "The mean plasma frequency is 2.73 eV for the majority spin and 2.91 eV for the minority spin, which add in squares. In these sums the two spins have 0.23 and 0.30 states per eV and atom, with root-mean-square velocities of 4.24 and 3.91 × 10⁵ m/s. With one relaxation time, the current's spin polarisation is 6%, in favour of the minority spin.", "The remaining notes are on the crystal's structure and ground state.", "The magnetic order is undecided, since the lowest states are too close to rank with confidence."]}, "run_times": {"this_property": ["r²SCAN single point with band energies, 5 runs (10 atoms, 720 k-points, spin-polarised): from 25 s (bands at 112 k-points) to 38 s (bands at 320 k-points) on 16 vCPUs (AMD EPYC), summing to 2.8 min.", "BoltzTraP2, band interpolation and Boltzmann transport, 3 runs (10 atoms, 20 bands): from 6 s (112 irreducible k-points) to 8 s (654 irreducible k-points) on 4 vCPUs (AMD EPYC), summing to 22 s.", "Together these used 47 vCPU-minutes."]}}